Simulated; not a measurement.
{"formula": "Tl3PrDy2Te6", "space_group": "C2/m", "property": "band gap", "method": {"name": "HSE06, without phonons or spin–orbit coupling, but for the values that name the coupling", "program": "our DFT code", "known_error": "In our tests on six semiconductors with 4f electrons in the core, HSE06's gap was narrower than the measured one, mostly an edge of absorption, by 0.35 eV on average and by up to 0.6."}, "notes": ["Real 4f levels can lie within the gap, and absorb light below it.", "Coordinates of k are in the reciprocal axes of the conventional cell.", "The remaining notes are on the crystal's structure and ground state.", "Pr and Dy are calculated as trivalent, with their 4f electrons held in the core, so those moments and levels are left out. Their PAW files are pslibrary's, regenerated with an added f projector that was set by agreement with VASP.", "The ground state's values with spin–orbit coupling are our DFT code's without it, plus the changes that VASP finds in r²SCAN, since our DFT code can't add it with our PAW files that hold 4f electrons in the core."], "caution": "The crystal's structure or ground state is in some doubt; see the notes after the results.", "structure": {"cell": {"a": 7.717, "b": 13.362, "c": 8.481, "beta": 107.65}, "sites": [["Tl", "2a", 0, 0, 0], ["Tl", "4g", 0, 0.337, 0], ["Pr", "2d", 0, 0.5, 0.5], ["Dy", "4h", 0, 0.1672, 0.5], ["Te", "4i", 0.2286, 0, 0.7163], ["Te", "8j", 0.2449, 0.3284, 0.7195]], "relaxed_in": "r²SCAN+rVV10", "starting_structure": "a calculated one from the Alexandria database"}, "values": {"band_gap_eV": 0.94, "gap_type": "indirect", "valence_top_at": "zone-boundary point k = (0, 0, 0.5)", "conduction_bottom_at": "zone-boundary point k = (0.5, 0.5, −0.5)", "least_direct_gap_eV": 1.64, "least_direct_gap_at": "zone-boundary point k = (0, 0, 0.5)", "band_gap_with_spin_orbit_eV": 0.82, "least_direct_gap_with_spin_orbit_eV": 1.43}, "ground_state": {"method": "r²SCAN+rVV10", "program": "our DFT code", "energy_above_hull_meV_per_atom": 3, "band_gap_eV": 0.72, "band_gap_with_spin_orbit_eV": 0.6, "magnetic_order_without_4f_moments": "none"}, "notes_on_the_results": {"notes": ["The gap with spin–orbit coupling is HSE06's, less the 0.12 eV that the coupling takes from the gap in VASP's r²SCAN on this structure. That is only an estimate, and may be too wide, since VASP's band edges weren't searched for. The least direct gap with it is estimated in the same way. The coupling can't be added in our DFT code, since our PAW files with 4f electrons in the core are only scalar-relativistic.", "The remaining notes are on the crystal's structure and ground state.", "The ground state's band edges weren't searched for again with spin–orbit coupling, so its gap with that may be too wide."]}, "run_times": {"this_property": ["Our DFT code, HSE06 single point with band energies (12 atoms, 36 k-points, bands at 5 k-points): 4.0 min on 32 vCPUs (Intel Xeon)."]}}